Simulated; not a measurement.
{"formula": "MgSO4", "space_group": "Pnma", "property": "elastic stiffness", "method": {"name": "r²SCAN, from the stresses under strains of about 1% with the atoms relaxed, at 0 K", "program": "dft", "known_error": "In our tests of r²SCAN on semiconductors and insulators without moments, the bulk modulus was typically 6% from the measured one (167 crystals), and the shear modulus 4%, mostly too high (57)."}, "notes": ["The constants are the independent ones, in Voigt's notation, with x along a and y in the plane of a and b.", "The first three moduli are a polycrystal's, as Hill's means of Reuss's and Voigt's bounds, and they give the sound speeds and the Debye temperature. The hydrostatic bulk modulus is a single crystal's, in the limit of zero pressure. The minimum conductivity is Cahill's estimate of what vibrations alone would carry in the same solid fully disordered, at high temperature, and isn't the crystal's.", "An elastically stable crystal can still have unstable vibrations.", "The remaining notes are on the crystal's structure and ground state.", "The gap in r²SCAN is typically 20 to 30% too narrow, by our tests."], "values": {"bulk_modulus_GPa": 76.7, "shear_modulus_GPa": 49.5, "young_modulus_GPa": 122, "poisson_ratio": 0.23, "elastically_stable": true, "elastic_constants_GPa": {"C11": 190, "C12": 47.0, "C13": 65.4, "C22": 113, "C23": 31.1, "C33": 132, "C44": 41.7, "C55": 55.0, "C66": 58.1}, "density_g_per_cm3": 2.93, "hydrostatic_bulk_modulus_GPa": 73.3, "bulk_modulus_bounds_GPa": [73.3, 80.2], "shear_modulus_bounds_GPa": [48.7, 50.4], "universal_anisotropy_index": 0.27, "bulk_over_shear_modulus": 1.55, "young_moduli_along_x_y_z_GPa": [148, 99.0, 107], "linear_compressibilities_along_x_y_z_per_TPa": [1.85, 6.7, 5.1], "longitudinal_sound_speed_km_per_s": 6.98, "transverse_sound_speed_km_per_s": 4.11, "mean_sound_speed_km_per_s": 4.56, "debye_temperature_K": 603, "minimum_lattice_thermal_conductivity_W_per_m_K": 1.7}, "measured": ["Measured on MgSO4 (Cmcm): bulk modulus 64.11 GPa (neutron powder diffraction to 6.4 GPa at room temperature).", "Measured on MgSO4 (orthorhombic): density 2.93 g/cm³ (observed density).", "Measured on MgSO4 (phase not stated): density 2.96 g/cm³.", "Measured on MgSO4 (orthorhombic): density 2.908 g/cm³ (calculated from unit cell, X-ray)."], "structure": {"cell": {"a": 8.611, "b": 6.66, "c": 4.756}, "sites": [["Mg", "4a", 0, 0, 0], ["S", "4c", 0.1788, 0.25, 0.476], ["O", "4c", 0.1244, 0.25, 0.7728], ["O", "4c", 0.3529, 0.25, 0.4613], ["O", "8d", 0.1249, 0.0674, 0.3367]], "relaxed_in": "r²SCAN", "starting_structure": "a measured one from the Crystallography Open Database"}, "ground_state": {"method": "r²SCAN", "program": "dft", "energy_above_hull_meV_per_atom": 5, "magnetic_order": "none"}, "notes_on_the_results": {"notes": ["The remaining notes are on the crystal's structure and ground state.", "The crystal lies 5 meV per atom above another structure of this formula, a measured one (COD 2300128) in space group Cmcm."]}, "run_times": {"this_property": ["r²SCAN relaxation in a fixed cell for the elastic constants, 7 runs (24 atoms, 72 k-points): from 10 s (3 steps) to 22 s (6 steps) on 16 vCPUs (AMD EPYC), summing to 1.9 min."]}}